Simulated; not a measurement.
{"formula": "Y5Co2O12", "space_group": "P1", "property": "relaxed structure and formation energy", "method": {"name": "r²SCAN+U (U = 2.3 eV on Co)", "program": "dft", "known_error": "On oxides and halides with a U in our tests, it missed measured formation enthalpies by 0.03 eV per atom and volumes by 1% on average. Its competing phases and elements may have used any of our builds. Put on one zero, their energies agreed within 0.13 meV per atom in nine of ten, but about one magnetic run in fifty ended in another state."}, "notes": ["A learned potential took the relaxation's first steps, and DFT finished it. No distortion of lower symmetry was looked for, except any that an order of spins or orbitals brings, so the crystal may be unstable against one.", "The energies of the metals with a U, and of O₂, F₂ and Cl₂, each have a shift that is fitted to measured formation enthalpies.", "A label such as Y1 counts that element's sites, in the structure's order.", "The formation energy is relative to hcp Y (ferromagnetic in r²SCAN, unlike the real metal; the moments lower that metal by about 40 meV per Y atom), Co's fitted energy and O₂'s fitted energy.", "Its gap is called direct or indirect in the zone of the magnetic cell, which is twice as large as the crystal's primitive cell and folds its bands.", "In our tests on oxides, the gap in r²SCAN with a U missed measured ones by 0.5 eV on average, and was about as often too wide as too narrow.", "r²SCAN+U can choose the wrong magnetic order, or give one to a crystal that really has none.", "With a U, an order of the d orbitals can distort a crystal far more than it really does."], "caution": "Some of these results are doubtful; see the notes after them.", "structure": {"cell": {"a": 5.716, "b": 6.695, "c": 7.147, "alpha": 105.46, "beta": 90.1, "gamma": 115.22}, "sites": [["Y", "1a", 0, 0, 0], ["Y", "1a", 0.0016, 0.9947, 0.4781], ["Y", "1a", 0.3071, 0.6119, 0.1426], ["Y", "1a", 0.6125, 0.2241, 0.2872], ["Y", "1a", 0.617, 0.227, 0.809], ["Co", "1a", 0.0725, 0.611, 0.6441], ["Co", "1a", 0.5601, 0.6114, 0.6429], ["O", "1a", 0.2084, 0.9223, 0.7202], ["O", "1a", 0.2103, 0.9157, 0.2185], ["O", "1a", 0.3107, 0.6131, 0.8162], ["O", "1a", 0.3143, 0.6094, 0.4739], ["O", "1a", 0.404, 0.3051, 0.065], ["O", "1a", 0.4091, 0.2916, 0.566], ["O", "1a", 0.7107, 0.918, 0.2212], ["O", "1a", 0.7282, 0.9311, 0.7217], ["O", "1a", 0.8115, 0.6118, 0.8172], ["O", "1a", 0.8155, 0.611, 0.4668], ["O", "1a", 0.8972, 0.3001, 0.5657], ["O", "1a", 0.9067, 0.308, 0.0683]], "relaxed_in": "r²SCAN+U (U = 2.3 eV on Co)", "before_relaxation": {"source": "a guess, made by putting other elements into another crystal's structure, and relaxing or resizing it with learned potentials", "space_group": "C2/m", "cell": {"a": 12.114, "b": 5.693, "c": 7.144, "beta": 107.2}, "sites": [["Y", "2a", 0, 0, 0], ["Y", "4i", 0.3061, 0, 0.144], ["Y", "4i", 0.3094, 0, 0.6658], ["Co", "4h", 0, 0.2424, 0.5], ["O", "4i", 0.0007, 0, 0.6693], ["O", "4i", 0.4996, 0, 0.3262], ["O", "8j", 0.1522, 0.2494, 0.0758], ["O", "8j", 0.1587, 0.2575, 0.5786]]}}, "values": {"formation_energy_eV_per_atom": -2.926, "energy_above_hull_meV_per_atom": 22, "band_gap_eV": 0.64, "gap_is_direct": false, "least_direct_gap_eV": 0.69, "density_g_per_cm3": 5.3, "volume_Å3_per_atom": 12.44, "magnetic_order": "antiferromagnetic", "kind_of_order_is_decided_in_this_method": true, "net_moment_μB_per_formula_unit": 0.0, "dimensions_of_bonding": 3, "is_polar": true, "nearest_neighbours_Å": {"Co–O": 1.8, "Y–O": 2.26}, "neighbours": {"Y1, Y2, Y4 and Y5": "7 O at 2.27 to 2.38 Å", "Y3": "6 O at 2.26 to 2.37 Å [YO₆ octahedron, angles 78 to 102°]", "Co1 and Co2": "6 O at 1.80 to 1.94 Å [CoO₆ octahedron, angles 80 to 99°]", "O1, O6, O8 and O11": "1 Co at 1.80 to 1.85 Å and 3 Y at 2.27 to 2.38 Å", "O2, O5, O7 and O12": "4 Y at 2.26 to 2.29 Å", "O3 and O4": "2 Co at 1.83 to 1.89 Å (97 to 98° apart) and 1 Y at 2.34 to 2.37 Å", "O9 and O10": "2 Co at 1.90 to 1.94 Å (99° apart) and 2 Y at 2.30 to 2.33 Å"}, "shortest_distances_of_other_pairs_Å": {"Co–Co": 2.79, "Y–Co": 3.23, "Y–Y": 3.42}, "lowest_mixture_of_other_formulas": [{"formula": "YCoO3", "space_group": "P2_1/m", "share_of_atoms": 0.526, "formation_energy_eV_per_atom": -2.606, "structure_is_from": "our own calculations"}, {"formula": "Y2O2(O2)", "space_group": "C2/m", "share_of_atoms": 0.474, "formation_energy_eV_per_atom": -3.329, "structure_is_by_analogy": true}], "energy_above_that_mixture_meV_per_atom": 22}, "notes_on_the_results": {"notes": ["The hull is built from a list of measured and predicted phases of these elements, in the same method. Most of those were relaxed by a learned potential and then loosely by DFT, which in a few left the potential's cell as it was. Where a further search of such a phase's structure and magnetic order ended lower and lowers the hull, that result counts.", "The crystal's structure is within 0.1 Å of space group C2.", "The crystal's relaxation began in space group C2/m with 19 atoms in the primitive cell, and didn't keep that symmetry.", "Through their 7 O, Y1 and Y4 each share edges with 7 Y and 2 Co, and corners with 3 Y. Through their 7 O, Y2 and Y5 each share edges with 6 Y and 2 Co, and corners with 3 Y and 2 Co. Through its 6 O, Y3 shares edges with 2 Y, and corners with 8 Y (Y–O–Y 123 to 124°) and 4 Co. Through its 6 O, each Co shares edges with 4 Y and 2 Co, and corners with 4 Y.", "No other structure of this formula was found to lie lower.", "Occupations of the d shells' natural orbitals, out of 1 for each spin, with U = 2.3 eV on Co: Co1, majority 1.00 × 2, 0.99, 0.65, 0.63 and minority 0.99, 0.54, 0.46, 0.41, 0.31; Co2, majority 1.00 × 2, 0.99, 0.54, 0.50 and minority 0.99, 0.98, 0.50, 0.36, 0.22.", "The electrons with a U may settle in several states, and this is the lowest that a search found in this cell. The orbitals with a U have less symmetry than the starting structure, and the atoms were free to follow."]}, "run_times": {"relaxation_and_ground_state": ["The learned potential PET-OMat, first guess at the structure, which DFT may not use (19 atoms): 23 s on 4 vCPUs (AMD EPYC).", "r²SCAN+U single point, 6 runs (19 atoms, 48 k-points, spin-polarised): 30 to 60 s each on 4 vCPUs (AMD EPYC), summing to 4.2 min.", "r²SCAN+U single point, 44 runs: from 13 s (19 atoms, 100 k-points, light settings) to 3.5 min (38 atoms, 60 k-points, spin-polarised, light settings) on 16 vCPUs (AMD EPYC), summing to 39 min.", "r²SCAN+U search for the lowest filling of the orbitals, 3 runs (19 atoms, spin-polarised, light settings): from 4.1 min (15 k-points) to 8.5 min (18 k-points) on 4 vCPUs (AMD EPYC), summing to 21 min.", "r²SCAN+U search for the lowest filling of the orbitals (38 atoms, 8 k-points, spin-polarised, light settings): 37 s on 16 vCPUs (AMD EPYC).", "r²SCAN+U relaxation, 10 runs (spin-polarised): from 65 s (19 atoms, 100 k-points, 6 steps) to 4.9 min (38 atoms, 36 k-points, 11 steps) on 16 vCPUs (AMD EPYC), summing to 25 min.", "r²SCAN+U single point with band energies, 2 runs (38 atoms, 96 k-points, spin-polarised): 2.5 min (bands at 73 k-points) and 4.6 min (bands at 175 k-points) on 16 vCPUs (AMD EPYC).", "Together these used 21 vCPU-hours."]}}